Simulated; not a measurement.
{"formula": "Ta4AlC3", "space_group": "P6_3/mmc", "property": "formation and cohesive energy", "units": {"formation energy": "eV per atom", "cohesive energy": "eV per atom"}, "notes": ["These energies are for 0 K, without zero-point motion, and without spin–orbit coupling unless their method names it.", "The starting structure is a calculated one from the Materials Project, with 16 atoms in the primitive cell.", "Two forms have this group. This is β, with some Ta in trigonal prisms of C, and α is calculated apart.", "A method without structure_from relaxed the crystal itself. Its time sums all of its runs on this crystal, with any search of magnetic orders. A method with structure_from starts from that ground state, whose runs its time leaves out, and so does one with relaxed_again_from, which then relaxes the crystal by its own method. Runs on elements and free atoms, which many crystals share, are mostly left out too. Machines differ, so like runs' times can differ severalfold. K-points are counted before symmetry."], "calculated": {"the local density approximation": [{"method": "LDA", "program": "our DFT code", "notes": ["Its PAW files were made for PBE, and in tests two programs' LDA formation energies typically differed by 0.01 eV per atom, and by 0.02 in oxides."], "values": {"formation energy": -0.588}, "vCPU_hours": 0.27, "longest_run": "Our DFT code, LDA relaxation (16 atoms, 288 k-points, 6 steps): 25 s on 16 vCPUs (Intel Xeon)"}], "GGAs": [{"method": "BLYP", "program": "our DFT code", "values": {"formation energy": -0.445}, "vCPU_hours": 0.39, "longest_run": "Our DFT code, BLYP relaxation (16 atoms, 512 k-points, 6 steps): 35 s on 16 vCPUs (AMD EPYC)"}, {"method": "PBE", "program": "our DFT code", "values": {"formation energy": -0.515}, "vCPU_hours": 0.26, "longest_run": "Our DFT code, PBE relaxation (16 atoms, 512 k-points, 5 steps): 23 s on 16 vCPUs (Intel Xeon)"}, {"method": "PBEsol", "program": "our DFT code", "values": {"formation energy": -0.578}, "vCPU_hours": 0.27, "longest_run": "Our DFT code, PBEsol relaxation (16 atoms, 288 k-points, 6 steps): 21 s on 16 vCPUs (Intel Xeon)"}, {"method": "revPBE", "program": "our DFT code", "values": {"formation energy": -0.491}, "vCPU_hours": 0.27, "longest_run": "Our DFT code, revPBE relaxation (16 atoms, 288 k-points, 6 steps): 26 s on 16 vCPUs (Intel Xeon)"}, {"method": "RPBE", "program": "our DFT code", "values": {"formation energy": -0.484}, "vCPU_hours": 0.36, "longest_run": "Our DFT code, RPBE relaxation (16 atoms, 288 k-points, 6 steps): 25 s on 16 vCPUs (Intel Xeon)"}], "GGAs with dispersion forces": [{"method": "BEEF-vdW", "program": "VASP 6.6.1", "values": {"formation energy": -0.494}}, {"method": "optB86b-vdW", "program": "VASP 6.6.1", "values": {"formation energy": -0.57}}, {"method": "optB88-vdW", "program": "VASP 6.6.1", "values": {"formation energy": -0.547}}, {"method": "PBE+D3", "program": "our DFT code", "values": {"formation energy": -0.55}, "vCPU_hours": 0.22, "longest_run": "Our DFT code, PBE+D3 single point (16 atoms, 288 k-points, spin-polarised, light settings): 20 s on 4 vCPUs (AMD EPYC)"}, {"method": "rev-vdW-DF2", "program": "VASP 6.6.1", "values": {"formation energy": -0.564}}, {"method": "revPBE+D3", "program": "our DFT code", "values": {"formation energy": -0.569}, "vCPU_hours": 0.28, "longest_run": "Our DFT code, revPBE+D3 relaxation (16 atoms, 288 k-points, 7 steps): 27 s on 16 vCPUs (Intel Xeon)"}, {"method": "rVV10", "program": "VASP 6.6.1", "values": {"formation energy": -0.428}}, {"method": "vdW-DF-cx", "program": "VASP 6.6.1", "values": {"formation energy": -0.592}}, {"method": "vdW-DF2", "program": "VASP 6.6.1", "values": {"formation energy": -0.377}}, {"method": "vdW-DF3-opt2", "program": "VASP 6.6.1", "values": {"formation energy": -0.568}}], "meta-GGAs": [{"method": "LAK", "program": "VASP 6.6.1", "values": {"formation energy": -0.522}}, {"method": "MS2", "program": "VASP 6.6.1", "values": {"formation energy": -0.495}}, {"method": "OFR2", "program": "VASP 6.6.1", "notes": ["In our tests this functional took one or more elements, which it isn't run on, to energies that seem too low by over 0.1 eV per atom. A compound could do the same."], "values": {"formation energy": -0.575}}, {"method": "revTPSS", "program": "VASP 6.6.1", "notes": ["In our tests this functional took one or more elements, which it isn't run on, to energies that seem too low by over 0.1 eV per atom. A compound could do the same."], "values": {"formation energy": -0.592}}, {"method": "r²SCAN", "program": "our DFT code", "values": {"formation energy": -0.586, "cohesive energy": 7.87}, "vCPU_hours": 0.58, "longest_run": "Our DFT code, r²SCAN relaxation (16 atoms, 288 k-points, 6 steps): 46 s on 16 vCPUs (Intel Xeon)"}, {"method": "r²SCAN", "program": "VASP 6.6.1", "values": {"formation energy": -0.578, "cohesive energy": 7.83}}, {"method": "r²SCAN+D3", "program": "our DFT code", "values": {"formation energy": -0.599}, "vCPU_hours": 0.62, "longest_run": "Our DFT code, r²SCAN+D3 relaxation (16 atoms, 512 k-points, 6 steps): 70 s on 16 vCPUs (Intel Xeon)"}, {"method": "r²SCAN+D4", "program": "our DFT code", "values": {"formation energy": -0.595}, "vCPU_hours": 0.35, "longest_run": "Our DFT code, r²SCAN+D4 single point (16 atoms, 288 k-points, spin-polarised, light settings): 39 s on 4 vCPUs (AMD EPYC)"}, {"method": "r²SCAN+rVV10", "program": "our DFT code", "values": {"formation energy": -0.606, "cohesive energy": 8.13}, "vCPU_hours": 0.71, "longest_run": "Our DFT code, r²SCAN+rVV10 relaxation (16 atoms, 512 k-points, 6 steps): 57 s on 16 vCPUs (Intel Xeon)"}, {"method": "r²SCAN-L", "program": "VASP 6.6.1", "notes": ["In our tests this functional took one or more elements, which it isn't run on, to energies that seem too low by over 0.1 eV per atom. A compound could do the same."], "values": {"formation energy": -0.523}}, {"method": "SCAN", "program": "VASP 6.6.1", "values": {"formation energy": -0.508}}, {"method": "r²SCAN+rVV10, corrected for spin–orbit coupling", "program": "our DFT code", "structure_from": "r²SCAN+rVV10", "spin_orbit_shift_from": {"formation energy": "r²SCAN+rVV10+SOC in our DFT code"}, "values": {"formation energy": -0.605}, "vCPU_hours": 0.42, "longest_run": "Our DFT code, r²SCAN+rVV10+SOC single point with density of states (16 atoms, 200 k-points, 1,600-point k-mesh for the density of states): 94 s on 16 vCPUs (AMD EPYC)"}, {"method": "r²SCAN, corrected for spin–orbit coupling", "program": "our DFT code", "structure_from": "r²SCAN", "spin_orbit_shift_from": {"formation energy": "r²SCAN+SOC in our DFT code"}, "values": {"formation energy": -0.585}, "vCPU_hours": 0.59, "longest_run": "Our DFT code, r²SCAN+SOC single point with density of states (16 atoms, 200 k-points, 1,600-point k-mesh for the density of states): 2.2 min on 16 vCPUs (Intel Xeon)"}], "hybrid functionals": [{"method": "B3LYP", "program": "our DFT code", "values": {"formation energy": -0.544}, "vCPU_hours": 2.5, "longest_run": "Our DFT code, B3LYP single point (16 atoms, 64 k-points, spin-polarised): 2.6 min on 16 vCPUs (Intel Xeon)"}, {"method": "HSE06", "program": "our DFT code", "values": {"formation energy": -0.623}, "vCPU_hours": 2.5, "longest_run": "Our DFT code, HSE06 relaxation (16 atoms, 64 k-points, 8 steps): 4.4 min on 16 vCPUs (AMD EPYC)"}, {"method": "HSE06+D3", "program": "our DFT code", "values": {"formation energy": -0.653}, "vCPU_hours": 2.4, "longest_run": "Our DFT code, HSE06+D3 relaxation (16 atoms, 64 k-points, 8 steps): 3.2 min on 16 vCPUs (AMD EPYC)"}, {"method": "HSEsol", "program": "our DFT code", "values": {"formation energy": -0.659}, "vCPU_hours": 2.1, "longest_run": "Our DFT code, HSEsol relaxation (16 atoms, 64 k-points, 6 steps): 3.0 min on 16 vCPUs (Intel Xeon)"}, {"method": "PBE0", "program": "our DFT code", "values": {"formation energy": -0.636}, "vCPU_hours": 3.1, "longest_run": "Our DFT code, PBE0 relaxation (16 atoms, 64 k-points, 6 steps): 4.3 min on 16 vCPUs (AMD EPYC)"}, {"method": "r²SCAN0", "program": "our DFT code", "values": {"formation energy": -0.665}, "vCPU_hours": 2.9, "longest_run": "Our DFT code, r²SCAN0 relaxation (16 atoms, 64 k-points, 6 steps): 3.4 min on 16 vCPUs (Intel Xeon)"}, {"method": "r²SCANh", "program": "our DFT code", "values": {"formation energy": -0.618}, "vCPU_hours": 1.9, "longest_run": "Our DFT code, r²SCANh relaxation (16 atoms, 64 k-points, 7 steps): 2.6 min on 16 vCPUs (AMD EPYC)"}, {"method": "HSE06, corrected for spin–orbit coupling", "program": "our DFT code", "structure_from": "HSE06", "spin_orbit_shift_from": {"formation energy": "r²SCAN+SOC in our DFT code"}, "values": {"formation energy": -0.623}, "vCPU_hours": 0.43, "longest_run": "Our DFT code, r²SCAN+SOC single point with density of states (16 atoms, 200 k-points, 1,600-point k-mesh for the density of states): 96 s on 16 vCPUs (AMD EPYC)"}]}, "without_a_value": [{"methods": ["AM05 in VASP"], "why": "It ran, and gave no value of this that we count. Its report says: Elemental C couldn't be calculated in AM05, so there is no formation energy."}]}